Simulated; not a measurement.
{"series": "Crystals of M(C4H6)(CO)3 (C4H6 is C=CC=C)", "what_changes": "the metal M, or the crystal's form", "about": "These values are gathered from the members' own records, and the series may have further members that aren't given here. A pair of members is compared in the methods that have both. The methods disagree on it if two put it in opposite orders, each by more than any stated margin, and it's otherwise too close to tell if one is within that margin. Signs are counted likewise. A percentage is null where the mean size is within the margin. Agreement between methods doesn't show that they're right.", "quantities": [{"quantity": "the static energy of sublimation, in kJ/mol", "methods_and_checks": ["Plane-wave PAW DFT in VASP 6.6.1, at 520 eV, without spin–orbit coupling. rev-vdW-DF2 relaxed the crystal, with its cell and in its starting symmetry unless a mode at Γ proved clearly unstable, and the free molecule. r²SCAN-D4, r²SCAN+rVV10 and, in all but the dearest crystals, PBE0-D4 are single points on those structures. The compound is taken to stay this crystal and to evaporate whole: melting, other crystal forms, the loss of a ligand and decomposition weren't calculated, so a value doesn't show that it can be sublimed. In a check against measurements, rev-vdW-DF2 met our marks for enthalpies and temperatures, but missed our mark for changes between like compounds. They're mostly halides, carbonyls, cyclopentadienyls and β-diketonates, with no amide or alkoxide. Some vibrations, single points and gases' shapes were redone after its first scores. On 69 measured crystals the enthalpy's mean error was 13% in rev-vdW-DF2, 13% in r²SCAN-D4, 19% in r²SCAN+rVV10 and 11% in PBE0-D4, with biases of +8%, +3%, +17% and +3%. Part of that is the measurements', as two of one compound differ by 13% on average, in the 39 that have several. In rev-vdW-DF2 the change between 92 like pairs was off by 14 kJ/mol (81% of its mean size), with the right sign in 40 of the 53 changes of 10 kJ/mol or more. On 29, the kelvins at which a measured pressure is reached were off by 8%, 12%, 8% and 12%, in that order of methods, and the pressures by a mean 1.0, 1.6, 1.0 and 1.7 powers of ten. For the 16 metal-organics, hypothetical packings included, log10 of the calculated pressure over the measured one averaged +1.2, +1.9, +0.1 and +2.4, and 9 M(acac)3's entropies of sublimation were 12 to 20% too high, which r²SCAN+rVV10's high enthalpies offset. Hypothetical packings were off by 24% in 25 enthalpies and 15% in 6 temperatures, in rev-vdW-DF2. The worst temperature, ZrBr4's, was off by -44%."], "members": [{"member": "Fe(C4H6)(CO)3 in Pnma, COD 2227821", "rev-vdW-DF2": 72.8, "r²SCAN-D4": 68.8, "r²SCAN+rVV10": 79.2, "PBE0-D4": 63.8}, {"member": "Ru(C4H6)(CO)3 in Pnma, hypothetical, packed as its analogue in COD 2227821", "rev-vdW-DF2": 72.7, "r²SCAN-D4": 69.0, "r²SCAN+rVV10": 80.0, "PBE0-D4": 65.3}], "agreement": {"margin": 2.0, "all methods": {"on_each_member's_sign": {"agree": 2, "disagree": 0}, "on_each_pair's_order": {"agree": 0, "disagree": 0, "too_close_to_tell": 1}}, "r²SCAN-D4 against rev-vdW-DF2": {"on_each_member's_sign": {"agree": 2, "disagree": 0}, "on_each_pair's_order": {"agree": 0, "disagree": 0, "too_close_to_tell": 1}, "mean_difference": -3.85, "mean_absolute_difference_as_percent_of_the_mean_size": 5.3, "mean_absolute_difference_in_changes_between_members_as_percent_of_their_mean_size": null}, "r²SCAN+rVV10 against rev-vdW-DF2": {"on_each_member's_sign": {"agree": 2, "disagree": 0}, "on_each_pair's_order": {"agree": 0, "disagree": 0, "too_close_to_tell": 1}, "mean_difference": 6.85, "mean_absolute_difference_as_percent_of_the_mean_size": 9.4, "mean_absolute_difference_in_changes_between_members_as_percent_of_their_mean_size": null}, "PBE0-D4 against rev-vdW-DF2": {"on_each_member's_sign": {"agree": 2, "disagree": 0}, "on_each_pair's_order": {"agree": 0, "disagree": 0, "too_close_to_tell": 1}, "mean_difference": -8.2, "mean_absolute_difference_as_percent_of_the_mean_size": 11.3, "mean_absolute_difference_in_changes_between_members_as_percent_of_their_mean_size": null}}}, {"quantity": "the temperature at which the crystal's vapour pressure is 133 Pa, in K", "methods_and_checks": ["Plane-wave PAW DFT in VASP 6.6.1, at 520 eV, without spin–orbit coupling. rev-vdW-DF2 relaxed the crystal, with its cell and in its starting symmetry unless a mode at Γ proved clearly unstable, and the free molecule. r²SCAN-D4, r²SCAN+rVV10 and, in all but the dearest crystals, PBE0-D4 are single points on those structures. The compound is taken to stay this crystal and to evaporate whole: melting, other crystal forms, the loss of a ligand and decomposition weren't calculated, so a value doesn't show that it can be sublimed. Every method shares rev-vdW-DF2's harmonic vibrations. The crystal has no thermal expansion or disorder, which overstates the entropy of sublimation and the pressure. The gas is ideal, with one conformer and any mirror image. Above its melting point the real pressure is the liquid's, which is lower. In a check against measurements, rev-vdW-DF2 met our marks for enthalpies and temperatures, but missed our mark for changes between like compounds. They're mostly halides, carbonyls, cyclopentadienyls and β-diketonates, with no amide or alkoxide. Some vibrations, single points and gases' shapes were redone after its first scores. On 69 measured crystals the enthalpy's mean error was 13% in rev-vdW-DF2, 13% in r²SCAN-D4, 19% in r²SCAN+rVV10 and 11% in PBE0-D4, with biases of +8%, +3%, +17% and +3%. Part of that is the measurements', as two of one compound differ by 13% on average, in the 39 that have several. In rev-vdW-DF2 the change between 92 like pairs was off by 14 kJ/mol (81% of its mean size), with the right sign in 40 of the 53 changes of 10 kJ/mol or more. On 29, the kelvins at which a measured pressure is reached were off by 8%, 12%, 8% and 12%, in that order of methods, and the pressures by a mean 1.0, 1.6, 1.0 and 1.7 powers of ten. For the 16 metal-organics, hypothetical packings included, log10 of the calculated pressure over the measured one averaged +1.2, +1.9, +0.1 and +2.4, and 9 M(acac)3's entropies of sublimation were 12 to 20% too high, which r²SCAN+rVV10's high enthalpies offset. Hypothetical packings were off by 24% in 25 enthalpies and 15% in 6 temperatures, in rev-vdW-DF2. The worst temperature, ZrBr4's, was off by -44%."], "members": [{"member": "Fe(C4H6)(CO)3 in Pnma, COD 2227821", "rev-vdW-DF2": 275.0, "r²SCAN-D4": 259.0, "r²SCAN+rVV10": 301.0, "PBE0-D4": 239.0}, {"member": "Ru(C4H6)(CO)3 in Pnma, hypothetical, packed as its analogue in COD 2227821", "rev-vdW-DF2": 277.0, "r²SCAN-D4": 262.0, "r²SCAN+rVV10": 307.0, "PBE0-D4": 246.0}], "agreement": {"margin": 5.0, "all methods": {"on_each_member's_sign": {"agree": 2, "disagree": 0}, "on_each_pair's_order": {"agree": 0, "disagree": 0, "too_close_to_tell": 1}}, "r²SCAN-D4 against rev-vdW-DF2": {"on_each_member's_sign": {"agree": 2, "disagree": 0}, "on_each_pair's_order": {"agree": 0, "disagree": 0, "too_close_to_tell": 1}, "mean_difference": -15.5, "mean_absolute_difference_as_percent_of_the_mean_size": 5.6, "mean_absolute_difference_in_changes_between_members_as_percent_of_their_mean_size": null}, "r²SCAN+rVV10 against rev-vdW-DF2": {"on_each_member's_sign": {"agree": 2, "disagree": 0}, "on_each_pair's_order": {"agree": 0, "disagree": 0, "too_close_to_tell": 1}, "mean_difference": 28.0, "mean_absolute_difference_as_percent_of_the_mean_size": 10.1, "mean_absolute_difference_in_changes_between_members_as_percent_of_their_mean_size": null}, "PBE0-D4 against rev-vdW-DF2": {"on_each_member's_sign": {"agree": 2, "disagree": 0}, "on_each_pair's_order": {"agree": 0, "disagree": 0, "too_close_to_tell": 1}, "mean_difference": -33.5, "mean_absolute_difference_as_percent_of_the_mean_size": 12.1, "mean_absolute_difference_in_changes_between_members_as_percent_of_their_mean_size": null}}}]}